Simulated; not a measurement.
{"material": "amorphous Al₆₁Ti₂₄Hf₁₅ oxide", "family": "amorphous high-κ oxides", "design": {"base": "Al", "second": "Ti", "second_percent": 24, "third": "Hf", "third_percent": 15, "fourth": null, "fourth_percent": 0, "nitrogen": 0}, "nominal_atomic_percent": {"Al": 22.63, "Hf": 5.57, "O": 62.89, "Ti": 8.91}, "method": "One cell of this glass, which learned potentials quenched from the melt and DFT then relaxed. One cell's values scatter about the glass's. Springs kept the hot anions from pairing. So fast a quench leaves more disorder than a real glass has, and the composition may really crystallise or unmix. VASP then calculated the cells in r²SCAN+rVV10 at one k-point, without spin. A cell counts as relaxed if no force is over 0.15 eV/Å. A learned potential proposes how the ions follow a strain or a field, and directions in which it slides are pinned. That can leave one cell's modulus a fifth too high. The moduli are Voigt's averages, an upper bound. Neighbours are counted within 1.32 times the cation's usual distance to its three nearest anions, and their means are over the cations. The mean bond length averages each kind of bond's median. The formation energy is from the elements' crystals and molecules, whose runs had their own cutoff and k-meshes, with no correction. The electrons' responses are plain r²SCAN's. The spectrum is of independent electrons on a finer mesh, with the empty bands raised by HSE06's shift. Tauc's line is fitted where α is 30,000 to 200,000 per cm, and no gap is given where it ends well below the cells' lowest transitions. The index is at 633 nm, from ε∞ in a finite field, with that spectrum's dispersion.", "check_against_measurements": {"summary": "Against measurements on dense films and bulk glasses of oxides and oxynitrides, this method's mean error, and its root-mean-square error in a change, were: density 1% low and 5% (45 cases); Young's modulus 18% low and 21% (29 cases); index 1% high and 3% (34 cases); dielectric constant κ 3% low and 37% (76 cases); Tauc gap 13% low and 23% (31 cases, and 1 with no value). Over amorphous materials of all sorts, they were 1% high and 2% for 50 bond lengths, and 1% high and 13% for 53 coordination numbers. No formation energy or thermal conductivity was compared.", "properties": {"density": {"bar": "met", "least_change_taken_as_resolved": "12%"}, "Young's modulus": {"bar": "missed, with an error in a change of 21% (23% among films), against a bar of 11% and 64% for predicting no change", "least_change_taken_as_resolved": "26%"}, "refractive index": {"bar": "missed, with an error in a change of 4.1% among films, against a bar of 3.5% and 19% for predicting no change", "least_change_taken_as_resolved": "7%"}, "dielectric constant κ": {"bar": "missed, with an error in a change of 37% (45% among films), against a bar of 15% and 90% for predicting no change", "least_change_taken_as_resolved": "57%"}, "Tauc gap": {"bar": "missed, with an error in a change of 23%, against a bar of 9% and 39% for predicting no change", "least_change_taken_as_resolved": "26%"}, "mean bond length": {"bar": "missed, with an error in a change of 2.7% among films, against a bar of 2% and 22% for predicting no change", "least_change_taken_as_resolved": "4%"}, "mean coordination number": {"bar": "missed, with an error in a change of 13% (15% among films), against a bar of 10% and 69% for predicting no change", "least_change_taken_as_resolved": "17%"}}}, "atoms_in_the_cell": {"Al": 22, "Hf": 6, "O": 63, "Ti": 9}, "density_g_per_cm3": 4.926, "youngs_modulus_gpa": 144.389, "mean_coordination": 5.432, "mean_bond_length_angstrom": 1.921, "formation_energy_ev_per_atom": -3.347, "static_dielectric_constant": 18.834, "refractive_index": 2.001, "tauc_gap_ev": 4.484, "bulk_modulus_gpa": 134.628, "shear_modulus_gpa": 54.641, "electronic_dielectric_constant": 3.872, "hse06_gap_between_levels_at_gamma_ev": 4.145, "failures": [], "structure_from_the_learned_potential": {"cubic_cell_side_angstrom": 10.156, "positions_angstrom": {"Al": [[4.93, 8.065, 0.269], [5.101, 0.25, 6.479], [0.111, 6.985, 0.774], [0.404, 9.29, 8.924], [6.798, 2.048, 1.342], [4.812, 3.701, 0.24], [2.808, 8.222, 4.246], [0.019, 8.817, 3.621], [1.585, 6.134, 6.397], [9.84, 0.8, 1.08], [5.691, 5.647, 8.541], [8.547, 10.088, 6.524], [7.698, 5.582, 0.619], [4.351, 3.938, 6.714], [6.439, 5.588, 5.412], [2.138, 8.799, 1.23], [6.724, 8.552, 8.071], [8.855, 3.439, 9.19], [2.763, 5.98, 9.561], [7.849, 8.998, 0.787], [8.93, 6.678, 8.247], [0.978, 5.803, 3.366]], "Hf": [[2.141, 3.266, 4.72], [7.802, 0.411, 3.568], [1.58, 3.521, 0.936], [4.006, 5.367, 2.65], [8.579, 3.374, 5.837], [5.46, 2.709, 3.997]], "O": [[10.151, 7.564, 9.202], [2.211, 9.071, 8.093], [1.343, 0.006, 0.238], [1.177, 1.701, 5.484], [2.106, 1.421, 7.981], [3.509, 4.911, 0.678], [3.511, 1.802, 3.911], [4.771, 3.89, 8.519], [0.312, 5.317, 1.708], [1.288, 9.07, 4.846], [0.557, 8.223, 2.003], [9.163, 9.79, 9.961], [2.544, 6.716, 3.25], [6.703, 3.806, 5.14], [5.286, 5.495, 6.761], [8.767, 9.158, 4.88], [8.079, 3.217, 0.668], [4.417, 6.928, 9.114], [2.851, 7.303, 5.786], [0.201, 2.522, 9.578], [0.191, 2.42, 1.866], [5.833, 0.601, 4.74], [3.441, 10.024, 5.868], [2.572, 3.795, 6.754], [5.108, 2.27, 6.539], [5.217, 8.597, 7.108], [8.298, 8.365, 7.198], [9.884, 6.994, 4.043], [7.865, 5.156, 2.356], [7.448, 2.451, 3.065], [7.07, 6.762, 8.403], [8.132, 5.493, 6.1], [2.509, 6.319, 7.862], [4.577, 0.65, 8.35], [5.012, 7.111, 1.759], [8.381, 1.401, 5.452], [7.637, 2.926, 7.957], [5.136, 3.603, 2.147], [5.816, 2.211, 10.054], [2.802, 9.422, 2.788], [6.964, 7.302, 4.996], [9.701, 0.188, 2.849], [6.118, 5.068, 0.041], [4.635, 8.526, 4.084], [5.489, 1.017, 2.337], [7.863, 0.655, 1.397], [1.645, 4.522, 9.308], [9.634, 3.726, 4.166], [6.419, 8.846, 9.862], [2.025, 7.16, 0.452], [4.073, 4.059, 4.78], [9.983, 3.632, 7.281], [7.181, 8.793, 2.596], [3.702, 9.305, 0.348], [10.143, 10.124, 7.346], [8.869, 5.209, 9.369], [6.891, 0.302, 7.422], [2.243, 4.122, 2.831], [1.349, 5.141, 4.992], [3.114, 2.299, 0.27], [5.534, 5.821, 3.846], [10.129, 6.684, 6.814], [8.399, 7.237, 0.846]], "Ti": [[1.34, 3.114, 8.078], [6.035, 2.035, 8.214], [3.48, 7.93, 7.411], [3.118, 0.693, 9.43], [6.008, 7.605, 3.39], [8.796, 7.21, 5.538], [8.874, 3.726, 2.484], [1.64, 0.195, 6.297], [4.277, 0.233, 3.418]]}}, "structure_relaxed_by_dft": {"cubic_cell_side_angstrom": 10.152, "positions_angstrom": {"Al": [[4.929, 8.058, 0.273], [5.112, 0.245, 6.475], [0.114, 6.987, 0.767], [0.4, 9.284, 8.915], [6.802, 2.052, 1.338], [4.816, 3.709, 0.249], [2.808, 8.216, 4.242], [0.016, 8.816, 3.614], [1.594, 6.113, 6.389], [9.832, 0.808, 1.077], [5.684, 5.646, 8.537], [8.541, 10.084, 6.515], [7.698, 5.589, 0.611], [4.346, 3.939, 6.702], [6.441, 5.591, 5.413], [2.137, 8.794, 1.231], [6.728, 8.543, 8.07], [8.854, 3.438, 9.176], [2.758, 5.975, 9.555], [7.843, 8.995, 0.795], [8.924, 6.664, 8.236], [0.971, 5.8, 3.364]], "Hf": [[2.141, 3.254, 4.705], [7.795, 0.416, 3.568], [1.575, 3.529, 0.93], [3.998, 5.366, 2.656], [8.566, 3.376, 5.847], [5.459, 2.709, 3.995]], "O": [[10.142, 7.56, 9.188], [2.209, 9.061, 8.084], [1.346, 0.003, 0.23], [1.173, 1.704, 5.503], [2.105, 1.411, 7.986], [3.498, 4.905, 0.678], [3.517, 1.797, 3.916], [4.763, 3.884, 8.515], [0.32, 5.317, 1.697], [1.289, 9.073, 4.838], [0.557, 8.225, 1.999], [9.157, 9.787, 9.957], [2.538, 6.714, 3.248], [6.703, 3.813, 5.135], [5.282, 5.495, 6.759], [8.76, 9.156, 4.872], [8.081, 3.212, 0.663], [4.413, 6.919, 9.118], [2.842, 7.302, 5.782], [0.206, 2.524, 9.576], [0.189, 2.417, 1.867], [5.839, 0.593, 4.738], [3.447, 10.034, 5.876], [2.565, 3.792, 6.744], [5.113, 2.275, 6.527], [5.217, 8.589, 7.113], [8.294, 8.358, 7.187], [9.88, 6.993, 4.04], [7.854, 5.148, 2.346], [7.437, 2.451, 3.062], [7.068, 6.756, 8.406], [8.126, 5.497, 6.122], [2.52, 6.311, 7.852], [4.58, 0.659, 8.345], [5.005, 7.107, 1.763], [8.375, 1.404, 5.451], [7.624, 2.923, 7.953], [5.126, 3.605, 2.148], [5.81, 2.22, 10.055], [2.81, 9.417, 2.786], [6.974, 7.295, 4.99], [9.696, 0.19, 2.844], [6.116, 5.066, 0.038], [4.631, 8.517, 4.097], [5.491, 1.026, 2.338], [7.852, 0.649, 1.401], [1.654, 4.513, 9.289], [9.618, 3.73, 4.166], [6.415, 8.838, 9.857], [2.025, 7.16, 0.446], [4.067, 4.06, 4.775], [9.965, 3.639, 7.292], [7.173, 8.783, 2.592], [3.704, 9.303, 0.351], [10.136, 10.116, 7.34], [8.869, 5.206, 9.366], [6.886, 0.297, 7.408], [2.24, 4.114, 2.826], [1.354, 5.132, 4.98], [3.109, 2.287, 0.276], [5.536, 5.817, 3.845], [10.132, 6.67, 6.804], [8.398, 7.237, 0.848]], "Ti": [[1.339, 3.102, 8.063], [6.014, 2.033, 8.214], [3.48, 7.92, 7.406], [3.116, 0.695, 9.434], [6.005, 7.595, 3.394], [8.801, 7.214, 5.54], [8.868, 3.721, 2.486], [1.64, 0.186, 6.295], [4.287, 0.229, 3.413]]}}, "run_times": ["melt and quench on the learned potential PET-MAD-S 1.6 (with VASP's single points, to correct its pressure), 6 runs (97 to 102 atoms): 4,084 to 8,357 s each on 4 vCPUs (AMD EPYC).", "r²SCAN+rVV10 relaxation in VASP, 6 runs (97 to 102 atoms): 232 to 506 s each on 16 vCPUs (AMD EPYC, Intel Xeon).", "r²SCAN response to a field in VASP, 4 runs (97 to 102 atoms): 499 to 1,028 s each on 16 vCPUs (AMD EPYC, Intel Xeon).", "r²SCAN+rVV10 force constants in VASP, 4 runs (97 to 102 atoms): 454 to 637 s each on 16 vCPUs (AMD EPYC, Intel Xeon).", "r²SCAN+rVV10 elastic constants in VASP, 6 runs (97 to 102 atoms): 626 to 4,300 s each on 16 vCPUs (AMD EPYC, Intel Xeon).", "HSE06 levels in VASP, 4 runs (97 to 102 atoms): 90 to 231 s each on 16 vCPUs (AMD EPYC, Intel Xeon).", "r²SCAN optical spectrum in VASP, 4 runs (97 to 102 atoms): 289 to 439 s each on 16 vCPUs (AMD EPYC, Intel Xeon)."]}